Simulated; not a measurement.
{"formula": "BaNiFeF7", "space_group": "Cc", "property": "refractive index and optical absorption", "method": {"name": "r²SCAN+U by independent particles, moved to HSE06's gap, without excitons, local fields, phonons or spin–orbit coupling", "program": "dft", "known_error": "We have no test on magnets, and in our tests on 54 other crystals with direct gaps over 1.2 eV, it missed the refractive index measured below the gap by 3% on average."}, "notes": ["In a magnet one shift for all transitions is crude, and those within an ion's own shell, which colour many such crystals, are missing.", "The onsets share the error of HSE06's gap. In our tests on 44 magnetic insulators of 3d metals, HSE06 missed the measured gap, mostly an edge of absorption, by 0.7 eV on average, and was usually too wide.", "The remaining notes are on the crystal's structure and ground state.", "In our tests on five chlorides and bromides, the gap in r²SCAN with a U was up to 1.5 eV too narrow. We have tested no fluoride, whose gap may be several eV too narrow.", "r²SCAN+U can choose the wrong magnetic order, or give one to a crystal that really has none."], "structure": {"cell": {"a": 10.822, "b": 9.839, "c": 5.569, "beta": 117.77}, "sites": [["Ba", "4a", 0, 0.1808, 0], ["Ni", "4a", 0.1925, 0.3968, 0.6271], ["Fe", "4a", 0.3164, 0.1139, 0.8651], ["F", "4a", 0.0018, 0.3085, 0.507], ["F", "4a", 0.1271, 0.4415, 0.2412], ["F", "4a", 0.139, 0.0415, 0.7683], ["F", "4a", 0.2581, 0.2796, 0.9809], ["F", "4a", 0.2576, 0.2119, 0.5267], ["F", "4a", 0.3745, 0.0461, 0.2374], ["F", "4a", 0.3807, 0.4586, 0.7348]], "relaxed_in": "r²SCAN+U (U = 2.4 eV on Ni and 2.5 eV on Fe)", "starting_structure": "a calculated one from the Open Quantum Materials Database"}, "values": {"refractive_index_at_long_wavelengths": 1.59, "electronic_permittivity": 2.53, "refractive_index_at_589_nm": 1.61, "refractive_index_at_589_nm_by_polarisation": {"nearly perpendicular to the ab plane": 1.59, "along b": 1.61, "at 10° from a": 1.63}, "birefringence_at_long_wavelengths": 0.029, "birefringence_at_589_nm": 0.035, "abbe_number": 41, "onset_of_direct_absorption_at_1_per_μm_eV": 3.63, "onset_above_band_gap_eV": 0.03, "onset_of_direct_absorption_at_10_per_μm_eV": 5.79, "direct_absorption_at_589_nm_per_μm": 0, "efficiency_of_an_ideal_solar_cell_0.5_μm_thick_by_direct_absorption_percent": 0.6}, "ground_state": {"method": "r²SCAN+U", "program": "dft", "energy_above_hull_meV_per_atom": 12, "magnetic_order": "antiferromagnetic"}, "notes_on_the_results": {"notes": ["Every transition is moved up by 0.98 eV, which makes the least direct gap 3.61 eV, as in HSE06. That is also its band gap.", "The transition across r²SCAN+U's least direct gap is forbidden or nearly so: its Kane energy 2|p|²/m is under 0.01 eV. No transition at that point up to 3.0 eV higher has a mean Kane energy of 1 eV.", "Some polarisation reaches 1 per μm at 3.61 eV, and each has done so by 3.87 eV. But they don't all reach it at once until 4.42 eV.", "Up to 11 eV, the mean ε₂, smoothed, has peaks of 0.20 at 4.1 eV, 0.94 at 6.4 eV, 1.2 at 7.7 eV and 1.4 at 8.6 eV."]}, "run_times": {"this_property": ["HSE06 single point with band energies (40 atoms, 16 k-points, bands at 4 k-points, spin-polarised): 1.9 min on 32 vCPUs (AMD EPYC).", "r²SCAN+U single point with independent-particle optics, 2 runs (40 atoms, 84 k-points, spin-polarised): 5.8 min (1 k-point for the optics, 121 empty bands) and 46 min (175 empty bands) on 16 vCPUs (AMD EPYC).", "Together these used 15 vCPU-hours."]}}